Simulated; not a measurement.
{"step": "Ir(hfac)(CO)2* + H* → Ir(CO)2* + Hhfac*", "abbreviations": {"Hhfac": "hexafluoroacetylacetone (enol), C5H2O2F6", "hfac": "hexafluoroacetylacetonate, C5HO2F6"}, "face": "Ir(111)", "about": "Part of a network of reactions for the thermal atomic layer deposition of Ir on itself. The slab was cut from the crystal at rev-vdW-DF2's lattice (a = 3.859 Å), and is 11.1 Å thick, with its lowest 67% of atoms held. In rev-vdW-DF2's tests of this slab with Cl, CO and an adatom, a finer k-mesh than the energies' moved an energy of adsorption by up to 0.02 eV (1.0%), a wider cell (where the site was the same) by 0.05 eV (2.3%), and more held layers by 0.06 eV (2.9%), where the percentages are of those energies' mean size.", "method": "Plane-wave PAW DFT in our DFT code. rev-vdW-DF2 made the structures and vibrations, from starts that learned potentials proposed, and r²SCAN+rVV10, optB88-vdW and RPBE are single points on those structures. optB88-vdW is close kin to rev-vdW-DF2, so their agreement shows little, and RPBE has no dispersion, so it binds large fragments too weakly. A star marks what is adsorbed. Each fragment is alone in its cell on a clean face, where a film that grows is crowded and rough. Energies are electronic, with no zero-point energy unless they say so. The slab is Ir150, with its lowest 100 atoms held, in a cell of 1.61 nm² by 30 Å, with a dipole correction. Its k-mesh is 2×2 shifted for structures and 3×3 shifted for energies, which are extrapolated from a Gaussian smearing of 0.2 eV. Each energy had a search for lower electronic states. rev-vdW-DF2's also tested for a magnet, and the other methods have spin only where it found one. Wavenumbers are with the slab held still, so by the reduced mass the stretch of a bond to one of its atoms is too low, by up to about half where that atom is much the lighter. Reactants and products are each at their lowest found, and apart, from runs that aren't among those timed here. For a metal complex that any cycle doses, a whole silane, H2, O2, O3 and N2O, that is only among the forms in which it lands from the gas. Atoms count as bonded within 1.22 times the sum of their covalent radii plus 0.1 Å, and hollows of different stacking aren't told apart.", "search": "The learned potential PET-MAD began 32 scans, and refined the lowest. Another learned potential climbed from 32 copies of the lowest tops. DFT tried 2 of the lowest paths, and a lower one may exist. Moves between sites and conformers are taken to be faster than the step. One calculator jumped between all these structures, which is the likely cause of any warning on its trajectory's energy.", "known_errors": ["Against 15 barriers of small molecules on Ru, Rh, Ir and NiAl, derived from measurements (three are those of functionals that match molecular beams, one of them RPBE), the mean absolute error was 0.41 eV (46% of the mean size) in rev-vdW-DF2, 0.50 (55%) in r²SCAN+rVV10, 0.35 (39%) in optB88-vdW and 0.16 (18%) in RPBE. On average rev-vdW-DF2 put the 7 from the gas 0.56 eV (77%) too low, the 5 splittings on the surface 0.29 eV (31%) too low and the 3 recombinations 0.28 eV (22%) too high. In rev-vdW-DF2, 29 differences between them of over 0.2 eV (0.87 on average) were 58% off, and 86% had the right sign. So rev-vdW-DF2 missed our pass mark (0.2 eV and 25%, with differences under 50% off and 85% right in sign). RPBE met it. Trends between faces are barely tested. No measured case had a halogen, a precursor or a large ligand, or was on Mo or a silicide.", "In all 26 whole reactions that were checked against tabulated enthalpies (of metal halides, carbonyls and RuO₄), all four methods put the way from the gaseous precursor to the film too far uphill, by a mean 1.6 to 1.9 eV a molecule (47% to 57% of the mean size). Their spread doesn't show this error, and how it's shared among the steps is unknown.", "A random 162 steps were searched again on PET-MAD alone, about three times as hard and from another seed. In rev-vdW-DF2 its top was over 0.1 eV lower (about 14% of a typical barrier) in 24, and that much higher in 11. Only 10 of the lower ones were converged saddles that lead to the products, and those were at most 0.5 eV lower.", "As a test of the program alone, VASP made r²SCAN+rVV10 single points on the same structures for 1099 steps of smaller fragments without spin. Its barriers differed from our DFT code's by a mean 0.004 eV (0.6% of their mean size), and by at most 0.03."], "outcome": "The top is a saddle that was converged on DFT's forces, with a negative curvature along its mode. DFT relaxations from its two sides gave the structures before and after it. Those could stop at 0.05 eV/Å, so either may be a shelf and no true minimum. It's the highest point of a path of several stages, not all of which DFT followed.", "top_above_the_reactants_eV": {"rev-vdW-DF2": 1.01, "r²SCAN+rVV10": 1.12, "optB88-vdW": 1.05, "RPBE": 1.14, "range": "0.13 eV, 12% of their mean size (0.11 eV without RPBE)"}, "reaction_energy_eV": {"rev-vdW-DF2": 0.12, "r²SCAN+rVV10": 0.15, "optB88-vdW": 0.16, "RPBE": -0.17, "range": "0.33 eV, 220% of their mean size (0.04 eV without RPBE)", "signs": "differ, but only by RPBE's"}, "rates": {"about": "By transition-state theory, at kT/h over the highest in free energy of the top and the two sides, with no tunnelling, diffusion or count of equivalent paths. Where two fragments meet, a constant is per site, and is to be multiplied by both coverages. The adsorbate's atoms vibrate harmonically on a rigid slab, with imaginary modes and those under 50 cm⁻¹ raised to that, which understates the entropy of what is loosely bound.", "°C": [200, 300, 400], "forward": {"rev-vdW-DF2_zero_point_change_to_the_top_eV": -0.06, "rev-vdW-DF2_prefactor_over_the_top_at_300_°C_per_s": "7.3e+12", "log10_rate_constant_per_s": {"rev-vdW-DF2": [2.8, 4.6, 5.8], "r²SCAN+rVV10": [1.6, 3.6, 5.0], "optB88-vdW": [2.4, 4.2, 5.5], "RPBE": [1.4, 3.4, 4.8], "range": [1.4, 1.2, 1.0], "range_without_RPBE": [1.2, 1.0, 0.8]}}, "backward": {"rev-vdW-DF2_zero_point_change_to_the_top_eV": -0.19, "rev-vdW-DF2_prefactor_over_the_top_at_300_°C_per_s": "1.3e+12", "log10_rate_constant_per_s": {"rev-vdW-DF2": [4.5, 5.9, 6.9], "r²SCAN+rVV10": [3.7, 5.2, 6.3], "optB88-vdW": [4.6, 5.9, 6.9], "RPBE": [0.1, 2.3, 3.8], "range": [4.5, 3.6, 3.1], "range_without_RPBE": [0.9, 0.7, 0.6]}}}, "in_rev-vdW-DF2": {"apart": {"Ir(hfac)(CO)2*": "Ir to 3 Ir; C to 1 Ir (×4)", "H*": "H to 1 Ir", "Ir(CO)2*": "Ir to 3 Ir", "Hhfac*": "O to 1 Ir; C to 1 Ir (×3)"}, "along_the_path": {"before": {"eV_against_the_top_on_the_structures_mesh": -0.39, "parting_Ir1–O11_Å": 2.34, "forming_O6–H20_Å": 2.72, "bonded": "Ir to 3 Ir; C to 1 Ir (×3); O to 1 Ir; H to 1 Ir"}, "top": {"eV_against_the_top_on_the_structures_mesh": 0.0, "parting_Ir1–O11_Å": 2.23, "forming_O6–H20_Å": 1.45, "bonded": "Ir to 3 Ir; C to 1 Ir (×4); O to 1 Ir; H to 1 Ir"}, "after": {"eV_against_the_top_on_the_structures_mesh": -0.58, "parting_Ir1–O11_Å": 2.23, "forming_O6–H20_Å": 0.98, "bonded": "Ir to 3 Ir; C to 1 Ir (×4); O to 1 Ir"}}, "at_the_top": {"bonds_to_the_slab_Å": {"Ir1–Ir(s)": [2.58, 2.66, 2.77], "C4–Ir(s)": [2.04], "C7–Ir(s)": [2.23], "C8–Ir(s)": [2.2], "C10–Ir(s)": [2.19], "O11–Ir(s)": [2.23], "H20–Ir(s)": [1.72]}, "own_bonds_Å": {"Ir1–C2": 1.88, "C2–O3": 1.15, "Ir1–C4": 2.01, "C4–O5": 1.18, "Ir1–O6": 2.27, "O6–C7": 1.37, "C7–C8": 1.49, "C8–C10": 1.45, "Ir1–O11": 2.23, "C10–O11": 1.37, "C10–C12": 1.54, "C12–F13": 1.35, "C12–F14": 1.35, "C12–F15": 1.35, "C7–C16": 1.55, "C16–F17": 1.36, "C16–F18": 1.35, "C16–F19": 1.36}, "bader_charge_e": -0.58, "bader_charges_e": {"Ir1": 0.68, "C2": 0.98, "O3": -1.08, "C4": 0.84, "O5": -1.07, "O6": -0.95, "C7": 0.51, "C8": -0.07, "C10": 0.51, "O11": -0.97, "C12": 1.76, "F13": -0.64, "F14": -0.61, "F15": -0.63, "C16": 1.75, "F17": -0.61, "F18": -0.64, "F19": -0.64}, "work_function_eV": {"clean": 5.75, "with_it": 6.06}, "d_band_centre_of_the_bonded_atoms_when_clean_eV": -2.13, "largest_move_of_a_slab_atom_Å": 0.21, "wavenumbers_cm-1": "858i 40 47 58 60 63 69 73 76 86 90 107 132 142 166 198 209 228 244 271 320 334 363 382 406 417 433 440 453 462 473 488 493 511 519 548 566 626 635 665 724 765 772 869 914 954 994 1065 1081 1091 1104 1121 1160 1185 1199 1263 1396 1808 2010 3050", "structure_Å": "Ir1 0.00 0.00 2.15; C2 -0.80 0.93 3.58; O3 -1.35 1.55 4.38; C4 1.63 1.17 2.25; O5 2.32 1.64 3.09; O6 1.40 -1.73 2.59; C7 1.15 -3.04 2.25; C8 -0.26 -3.52 2.22; H9 -0.36 -4.53 2.64; C10 -1.51 -2.79 2.22; O11 -1.70 -1.44 2.13; C12 -2.58 -3.39 3.16; F13 -2.57 -4.74 3.18; F14 -2.33 -2.95 4.41; F15 -3.84 -2.99 2.84; C16 2.00 -3.91 3.21; F17 1.59 -3.70 4.49; F18 3.31 -3.59 3.15; F19 1.88 -5.24 2.98; H20 2.45 -1.38 1.66; Ir(s) 0.24 -1.18 -0.14; Ir(s) -1.16 1.17 0.06; Ir(s) 1.60 1.17 0.21; Ir(s) 1.59 -3.53 0.12; Ir(s) -1.16 -3.59 0.21; Ir(s) -2.51 -1.20 0.06; Ir(s) 2.99 -1.21 0.03"}}, "notes": ["Whatever has over nine atoms other than H is in a wider cell than the rest. Each energy is taken against its own cell's clean slab."], "run_times": ["a search for a fragment's poses with the learned potential PET-MAD (169 atoms): 2,943 s on 16 vCPUs (AMD EPYC).", "a search for a step's saddles with the learned potential PET-MAD (170 atoms): 5,800 s on 16 vCPUs (Intel Xeon).", "rev-vdW-DF2 search for a saddle and its ends in our DFT code, with the learned potential PET-MAD choosing the steps (170 atoms): 3,919 s on 16 vCPUs (AMD EPYC).", "rev-vdW-DF2 relaxation of a slab in our DFT code (150 atoms): 177 s on 16 vCPUs (AMD EPYC).", "a run of our DFT code that needed more memory, 2 runs (150 to 170 atoms): 260 to 394 s each on 16 vCPUs (AMD EPYC, Intel Xeon).", "rev-vdW-DF2 single point on a slab in our DFT code, with a search for lower electronic states, 2 runs (150 to 170 atoms): 962 to 2,651 s each on 32 vCPUs (AMD EPYC, Intel Xeon).", "r²SCAN+rVV10 single point on a slab in our DFT code, with a search for lower electronic states, 2 runs (150 to 170 atoms): 475 to 939 s each on 16 vCPUs (AMD EPYC, Intel Xeon).", "optB88-vdW single point on a slab in our DFT code, with a search for lower electronic states, 2 runs (150 to 170 atoms): 189 to 388 s each on 16 vCPUs (AMD EPYC).", "RPBE single point on a slab in our DFT code, with a search for lower electronic states, 2 runs (150 to 170 atoms): 123 to 250 s each on 16 vCPUs (AMD EPYC, Intel Xeon).", "rev-vdW-DF2 single point on a slab in our DFT code, with a search for lower electronic states (150 atoms): 111 s on 16 vCPUs (AMD EPYC).", "searches for saddles and their ends with a learned potential, and not DFT (170 atoms): 38 s on one shared H100.", "rev-vdW-DF2 force constants of an adsorbate by finite differences in our DFT code, 4 runs (170 atoms): 1,654 to 1,738 s each on 16 vCPUs (AMD EPYC)."]}